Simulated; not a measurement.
{"material": "amorphous B₀.₈Sc₀.₂O₁.₅ on GaAs", "family": "amorphous insulators on silicon, germanium and other cubic channels", "design": {"channel": "GaAs", "host": "B", "guest": "Sc", "share": 0.2, "nitrogen": 0}, "what": "band alignment of amorphous B₀.₈Sc₀.₂O₁.₅ and GaAs(001), as the mean of 10 stacks", "method": "A stack is periodic, with two abrupt interfaces on GaAs(001), and has no native oxide, interlayer, hydrogen or fixed charge. Both of the channel's faces end in Ga. The insulator has just enough extra anions to take the electrons of the faces' cut bonds. The insulator was melted and quenched between the faces by the learned potential PET-MAD, with every mass set to 25 u, under restraints that keep the channel whole, its back bonds free of anions, the anions apart and the film unpolarised. Then r²SCAN relaxed it for up to about eight steps at one k-point, with the channel's inner planes held, and lined up the two sides by the potentials at their atoms. The insulator's edges are medians over 6 cells of the glass alone, which PET-MAD quenched and r²SCAN relaxed. They are from PBE0 with 1/ε∞ of exact exchange, in one snapshot of PET-MAD's zero-point and 300 K vibrations. The channel's edges are HSE06's at r²SCAN's lattice, with the valence edge raised as spin–orbit coupling raises r²SCAN's. The code is our DFT code, but for the channel's lattice and spin–orbit shift and the glass's ε∞, which are VASP's. The optical permittivity is from r²SCAN in VASP.", "check_against_measurements": {"summary": "This method failed its check, against internal photoemission from one group on 12 channels and photoemission from seven groups on silicon. Between channels, a change in the insulator's conduction edge over the channel's valence edge was 0.68 eV off (root mean square), where 0.5 was allowed and predicting no change gives 0.70. A change of insulator was 0.69 eV off for electrons, against 0.64, and 0.87 for holes, against 0.92. Without silica, both were about twice as far off as predicting no change. Against internal photoemission, the conduction edges of insulators other than silica lay 0.5 eV too low on silicon, on average, and 0.5 eV too high on germanium. Barriers for holes were 0.7 eV too high on average, and Al₂O₃'s and HfO₂'s on silicon 0.9 to 2.3 eV too high. Nine of the alloy channels weren't compared, SiGe among them. The channel's gap, which the barrier for electrons subtracts, is unchecked, as are the density, the permittivity and the bonds.", "properties": {}}, "caveats": ["The potential feels no long-range field, and it sets where the ions near the interface end up, and so the interface's dipole. Melting eight pairs again in r²SCAN moved their mean barriers by up to 0.7 eV, and the standard errors leave that out.", "A stack has a gap if r²SCAN gives it over 0.3 eV at its one k-point. The others are averaged in, and the mean is unsound if they are the majority.", "By our own rule, a cell is partly crystallised if its cations' strongest Bragg peak is over half a perfect crystal's. Glassy ones have 0.15 to 0.4 of it, and some lie between.", "The hybrid's gaps of these glasses can miss those of real films by about 2 eV either way. Silica's is 9.9 eV against a measured 8.9 (Afanas'ev and Stesmans, 2000)."], "percent_of_stacks_with_a_gap": 90.0, "channel_gap_ev": 1.231, "values": {"electron_barrier_ev": 3.597, "hole_barrier_ev": 3.955, "insulator_gap_ev": 8.784, "density_g_cm3": 2.054, "optical_permittivity": 2.388}, "standard_errors_of_sampling": {"electron_barrier_ev": 0.133, "hole_barrier_ev": 0.174, "insulator_gap_ev": 0.13, "density_g_cm3": 0.022, "optical_permittivity": 0.021}, "standard_deviation_between_stacks_ev": 0.402, "with_the_glass_edges_from": {"r2scan": {"electron_barrier_ev": 2.116, "hole_barrier_ev": 1.761}, "hse06": {"electron_barrier_ev": 2.769, "hole_barrier_ev": 2.583}, "dielectric_dependent_pbe0_at_rest": {"electron_barrier_ev": 3.703, "hole_barrier_ev": 4.148}}, "partly_crystallised_but_counted_with_the_rest": {"stacks": "0 of 10", "cells_of_the_glass": "0 of 6"}, "definitions": "The barrier for holes is the channel's valence edge less the insulator's, and that for electrons is the insulator's conduction edge less the channel's. By our own rule, the glass's valence edge passes over one filled level for every 20 anions, which in oxides usually puts it 0.2 to 0.7 eV under the highest, and with nitrogen can put it further. Its conduction edge passes over up to as many empty levels that are spread over fewer than ten atoms.", "run_times": ["r²SCAN and HSE06 on the channel's crystal in our DFT code (8 atoms): 46 s on 16 vCPUs (Intel Xeon).", "melt, quench and vibrations of the glass with PET-MAD, 6 runs (125 atoms): 2,431 to 2,560 s each on 4 vCPUs (AMD EPYC).", "r²SCAN relaxation of the glass in our DFT code, 6 runs (125 atoms): 290 to 943 s each on 16 vCPUs (AMD EPYC).", "levels of the glass in our DFT code, once with HSE06 and twice with dielectric-dependent PBE0, 6 runs (125 atoms): 259 to 428 s each on 16 vCPUs (AMD EPYC, Intel Xeon).", "melt and quench of the insulator on the channel with PET-MAD, 10 runs (260 atoms): 1,146 to 5,089 s each on 16 vCPUs (AMD EPYC).", "r²SCAN relaxation of the stack in our DFT code, 10 runs (260 atoms): 197 to 626 s each on 16 vCPUs (AMD EPYC, Intel Xeon)."]}